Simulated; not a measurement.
{"molecule": "Fe(OAc)3", "what": "The cross section and rate for the ionisation of tris(acetato)iron by electrons, with its polarisability, in the gas", "formula": "C6H9FeO6", "ligands": {"OAc": "acetato"}, "about": "Each species is calculated as one molecule in vacuum, in its lowest form found. Molecules are chosen to fill series, and some have never been made.", "series": ["The ions of M(OAc)3, in the gas", "The ions of FeX3, in the gas", "The ions of Fe(OAc)ₙ, in the gas"], "method": {"structure": "The lowest form found of the neutral, a sextet, from starts that the learned potential OrbMol-v2 proposed. It was relaxed in ωB97X-D3(BJ), in PySCF.", "cross_section": "The binary-encounter-Bethe (BEB) model of Kim and Rudd (Phys. Rev. A 50, 3954), a formula with no fitted constant, on the binding and kinetic energies of Hartree–Fock orbitals from PySCF 2.15.1. Those are in def2-TZVP. The level with the largest share (85%) of the orbital that ωB97X-D3(BJ)'s ion lacks is moved to ωB97M-V's vertical ionisation energy, as is any that lies above that, and the others keep Hartree–Fock's energies, which are often too deep. The rates depend strongly on those levels, so they're rougher than the peak. It's the total over all the ions that a collision gives, but leaves out excitation followed by autoionisation. Orbitals of like energies are listed together. Atoms beyond Ne have that basis uncontracted, and SBKJC core potentials, after Huo and Kim (Chem. Phys. Lett. 319, 576). Ionisation from those cores is left out.", "on_G₀W₀'s_levels": "The same sum, on ωB97X-D3(BJ)'s orbitals in that basis, with their binding energies from PySCF's G₀W₀ (density-fitted, by analytic continuation), and with no level moved. Each estimates a band of the photoelectron spectrum, without spin–orbit coupling, though beyond about 20 eV a real band often breaks up into satellites. Levels that DFT puts deeper than 40 eV only keep DFT's energies, and are marked so. A level's make-up is Löwdin's, in the free atoms' orbitals. Each spin has levels of its own, which only roughly stand for the ion's multiplets.", "dipole_and_polarisability": "ωB97M-V without its VV10 term, in PySCF, with all electrons in x2c-TZVPPall and diffuse functions. The polarisability is the electronic part alone, from the dipole in small static fields."}, "checks_against_measurements": ["On 1 measured peak cross section of a transition metal's compound, BEB on Hartree–Fock's levels is off by 0.30 Å² (2.0%), but that is too few to judge. BEB on G₀W₀'s levels is off by 9.7%.", "The rates, and the cross sections away from the peak, aren't checked.", "On 23 measured first photoelectron bands of transition metals' compounds (mostly closed shells), G₀W₀ is off by a mean of 0.25 eV (2.6%) and at most 0.7 eV, which passes the limit of 5% that was set beforehand. Their deeper levels aren't checked.", "On 16 measured polarisabilities (of hydrides, halides, three metallocenes and OsO4), ωB97M-V is off by a mean of 0.31 Å³ (3.6%), which passes the limit of 6% that was set beforehand, as do its trends. It had no case like this one, so this counts as unchecked."], "doubts": ["Some of these results are doubtful; see the notes after them."], "vertical_ionisation_energy_eV": {"ωB97M-V": 10.13, "PBE0-D3(BJ)": 9.62, "r²SCAN-D4": 8.88, "B2GP-PLYP-D3(BJ)": 10.56}, "Hartree–Fock_orbitals_[binding_eV,kinetic_eV,electrons]": [[12.7, 78.0, 2, "moved to the ionisation energy"], [12.8, 61.7, 5], [13.1, 63.3, 4], [13.5, 63.1, 5], [14.5, 49.6, 1], [14.8, 48.6, 1], [15.1, 37.7, 4], [15.3, 34.7, 2], [15.6, 34.0, 6], [17.4, 38.0, 2], [17.7, 38.8, 2], [17.7, 43.4, 2], [18.0, 65.5, 2], [18.6, 48.5, 2], [18.7, 53.6, 7], [19.0, 53.9, 1], [21.0, 60.3, 5], [21.4, 56.5, 1], [25.0, 203.6, 5], [27.9, 39.8, 6], [36.2, 77.4, 6], [39.7, 66.8, 6], [72.2, 103.5, 3], [88.5, 107.8, 3], [114.4, 56.3, 1], [128.0, 57.7, 1], [308.1, 436.0, 12], [559.5, 794.4, 12]], "BEB_cross_section_Å²": {"12 eV": 0.132, "15 eV": 0.964, "20 eV": 4.61, "30 eV": 11.8, "50 eV": 19.1, "70 eV": 21.6, "100 eV": 22.3, "200 eV": 19.2, "500 eV": 12.1, "1000 eV": 7.54}, "its_peak": {"eV": 94, "Å²": 22.3}, "BEB_rate_coefficient_for_Maxwellian_electrons_m³_per_s": {"kT = 2 eV": {"value": 1.6e-16, "with_the_methods'_highest_and_lowest_ionisation_energies": [1.5e-16, 2.4e-16]}, "kT = 3 eV": {"value": 1.9e-15, "with_the_methods'_highest_and_lowest_ionisation_energies": [1.8e-15, 2.2e-15]}, "kT = 5 eV": {"value": 1.7e-14, "with_the_methods'_highest_and_lowest_ionisation_energies": [1.6e-14, 1.8e-14]}, "kT = 10 eV": {"value": 1.1e-13, "with_the_methods'_highest_and_lowest_ionisation_energies": [1.1e-13, 1.2e-13]}}, "on_G₀W₀'s_levels": {"G₀W₀_levels_[binding_eV,kinetic_eV,electrons,make-up]": [[10.4, 100.3, 2, "84% O 2p"], [10.9, 67.6, 1, "96% O 2p"], [11.3, 66.3, 5, "91% O 2p"], [11.5, 67.7, 4, "98% O 2p"], [11.7, 66.7, 2, "76% O 2p"], [11.9, 75.2, 2, "67% O 2p"], [12.9, 51.8, 1, "53% O 2p, 26% C 2p"], [13.3, 51.2, 1, "49% O 2p, 30% C 2p"], [13.9, 40.5, 2, "41% C 2p, 33% O 2p"], [14.0, 50.2, 2, "40% C 2p, 30% O 2p"], [14.2, 36.9, 2, "44% C 2p, 27% H 1s"], [14.5, 47.9, 2, "39% C 2p, 29% O 2p"], [14.7, 35.5, 4, "49% C 2p, 31% H 1s"], [15.3, 102.5, 4, "31% C 2p, 30% Fe 3d"], [15.4, 136.0, 1, "46% Fe 3d, 31% O 2p"], [16.0, 38.0, 2, "50% C 2p, 32% O 2p"], [16.2, 43.4, 2, "42% C 2p, 41% O 2p"], [16.5, 51.3, 8, "50% O 2p, 30% C 2p"], [16.9, 53.0, 1, "63% O 2p"], [17.1, 125.3, 3, "53% Fe 3d, 22% O 2p"], [17.4, 115.4, 2, "43% Fe 3d, 35% O 2p"], [18.5, 57.5, 3, "35% O 2p"], [18.5, 78.3, 2, "32% O 2p"], [18.9, 56.5, 1, "37% O 2p"], [24.4, 39.7, 6, "48% C 2s, 23% H 1s"], [30.3, 78.7, 6, "68% O 2s, 27% C 2p"], [33.6, 67.3, 6, "54% O 2s, 25% C 2s"], [64.2, 103.1, 3, "99% Fe 3p", "DFT's"], [71.0, 105.9, 3, "100% Fe 3p", "DFT's"], [99.9, 55.9, 1, "99% Fe 3s", "DFT's"], [106.3, 56.9, 1, "99% Fe 3s", "DFT's"], [281.8, 435.5, 12, "99% C 1s", "DFT's"], [523.2, 793.8, 12, "100% O 1s", "DFT's"]], "BEB_cross_section_Å²": {"12 eV": 0.306, "15 eV": 2.04, "20 eV": 6.99, "30 eV": 15.2, "50 eV": 23.1, "70 eV": 25.7, "100 eV": 26.3, "200 eV": 22.5, "500 eV": 14.1, "1000 eV": 8.77}, "its_peak": {"eV": 91, "Å²": 26.3}, "BEB_rate_coefficient_for_Maxwellian_electrons_m³_per_s": {"kT = 2 eV": 3e-16, "kT = 3 eV": 3.1e-15, "kT = 5 eV": 2.5e-14, "kT = 10 eV": 1.5e-13}, "agreement": "Its first level, at 10.38 eV, is 2% above ωB97M-V's vertical ionisation energy. Its peak is 18% above that on Hartree–Fock's levels, and its rate at kT = 3 eV is 66% above theirs."}, "in_ωB97M-V": {"dipole_moment_D": 0.15, "mean_polarisability_Å³": 18.0}, "atoms_in_ωB97X-D3(BJ)_Å": "Fe 0.000 0.000 0.000; O 1.109 -0.177 1.712; C 0.095 -0.675 2.299; C 0.167 -1.136 3.723; O -0.974 -0.793 1.617; H 0.915 -0.554 4.276; H 0.478 -2.193 3.720; H -0.821 -1.067 4.197; O 0.487 -1.726 -0.980; C 1.385 -1.092 -1.625; C 2.224 -1.780 -2.658; O 1.520 0.147 -1.368; H 3.078 -1.154 -2.944; H 1.595 -1.971 -3.541; H 2.562 -2.752 -2.272; O -1.614 0.575 -1.119; C -1.482 1.761 -0.672; C -2.436 2.849 -1.061; O -0.525 1.975 0.141; H -2.802 2.686 -2.083; H -1.958 3.832 -0.961; H -3.297 2.805 -0.375", "notes_on_the_results": {"doubts": ["In the reference determinant of B2GP-PLYP-D3(BJ), Fe(OAc)3⁺ at the neutral's structure is a mixture of spins (⟨S²⟩ is 6.89, against 6.00 for a pure quintet), which makes B2GP-PLYP-D3(BJ) less sure."]}, "run_times": ["ωB97X-D3(BJ) relaxations of a neutral species, with its vibrations, and its single points in four functionals and with spin–orbit coupling, and its ions at that structure, its Hartree–Fock orbitals and its dipole in small fields, in PySCF (22 atoms): 4,027 s on 16 vCPUs (AMD EPYC).", "ωB97X-D3(BJ) single points of a neutral and its cation, with the neutral's Hartree–Fock orbitals and G0W0 levels, in PySCF (22 atoms): 772 s on 16 vCPUs (Intel Xeon)."]}